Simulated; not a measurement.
{"formula": "Li6Mg3Tl", "space_group": "P2_1/m", "property": "relaxed structure and formation energy", "method": {"name": "r²SCAN", "program": "dft", "known_error": "On alloys and other crystals with few anions or none in our tests, it missed measured formation enthalpies by 0.05 eV per atom and volumes by 1.5% on average. Its competing phases and elements may have used any of our builds. Put on one zero, their energies agreed within 0.13 meV per atom in nine of ten, but about one magnetic run in fifty ended in another state."}, "notes": ["A learned potential took the relaxation's first steps, and DFT finished it. No distortion of lower symmetry was looked for, except any that an order of spins or orbitals brings, so the crystal may be unstable against one.", "The values with spin–orbit coupling rest on a further run, with no atom moved. All the others leave it out.", "The hull is built from a list of measured and predicted phases of these elements, in the same method. Most of those were relaxed by a learned potential and then loosely by DFT, which in a few left the potential's cell as it was.", "Without spin–orbit coupling, which lowers free atoms of Tl, Pb, Bi and Po, the cohesive energy is too high.", "The states at the Fermi level are averaged over about 0.1 eV.", "A label such as Li1 counts that element's sites, in the structure's order.", "The formation energy is relative to bcc Li, hcp Mg and hcp Tl.", "Our list of phases has no other structure of this formula, so none was compared."], "values": {"formation_energy_eV_per_atom": -0.115, "energy_above_hull_meV_per_atom": 27, "cohesive_energy_eV_per_atom": 1.78, "band_gap_eV": 0.0, "states_at_fermi_level_per_eV_per_atom": 0.35, "unenhanced_sommerfeld_coefficient_mJ_per_K2_per_mol_of_atoms": 0.81, "density_g_per_cm3": 2.68, "volume_Å3_per_atom": 19.77, "magnetic_order": "none", "formation_energy_with_spin_orbit_eV_per_atom": -0.125, "band_gap_with_spin_orbit_eV": 0.0, "states_at_fermi_level_with_spin_orbit_per_eV_per_atom": 0.35, "dimensions_of_bonding": 3, "is_polar": false, "nearest_neighbours_Å": {"Li–Tl": 2.81, "Li–Li": 2.9, "Li–Mg": 2.9}, "neighbours": {"Li1": "1 Tl at 2.82 Å, 7 Li at 2.90 to 3.42 Å and 4 Mg (3 at 2.99 and 1 at 3.03 Å)", "Li2": "8 Li at 2.90 to 2.96 Å, 2 Tl at 3.28 Å and 4 Mg (1 at 3.39, 1 at 3.48 and 2 at 3.54 Å)", "Li3 and Li6": "3 Tl at 2.85 to 2.93 Å, 4 Li at 2.92 to 3.29 Å and 4 Mg at 2.95 to 3.08 Å", "Li4": "7 Mg at 2.90 to 3.05 Å and 4 Li (1 at 2.90, 2 at 3.34 and 1 at 3.42 Å)", "Li5": "1 Tl at 2.81 Å, 5 Li (2 at 2.93, 1 at 3.29 and 2 at 3.34 Å) and 5 Mg at 2.93 to 3.03 Å", "Mg1": "8 Li at 2.97 to 3.05 Å, 5 Mg (2 at 3.31, 1 at 3.39 and 2 at 3.45 Å) and 1 Tl at 3.34 Å", "Mg2": "9 Li (8 at 2.93 to 3.08 and 1 at 3.48 Å), 4 Mg (2 at 3.34 and 2 at 3.45 Å) and 1 Tl at 3.38 Å", "Mg3": "9 Li at 2.90 to 3.39 Å and 3 Mg (2 at 3.31 and 1 at 3.39 Å)", "Tl": "10 Li (8 at 2.81 to 2.93 and 2 at 3.28 Å) and 2 Mg at 3.34 and 3.38 Å"}, "shortest_distances_of_other_pairs_Å": {"Tl–Tl": 3.64}, "lowest_mixture_of_other_formulas": [{"formula": "Li13Tl3", "space_group": "Fd-3m", "share_of_atoms": 0.533, "formation_energy_eV_per_atom": -0.218, "structure_is_by_analogy": true}, {"formula": "LiMg2", "space_group": "I4/mmm", "share_of_atoms": 0.367, "formation_energy_eV_per_atom": -0.056, "structure_is_from": "the Materials Project"}, {"formula": "Li4Mg5", "space_group": "C2/m", "share_of_atoms": 0.1, "formation_energy_eV_per_atom": -0.055, "structure_is_from": "Alexandria"}], "energy_above_that_mixture_meV_per_atom": 27}, "structure": {"cell": {"a": 8.312, "b": 4.81, "c": 10.286, "beta": 106.01}, "sites": [["Li", "2e", 0.0435, 0.25, 0.4005], ["Li", "2e", 0.1439, 0.25, 0.7002], ["Li", "2e", 0.2282, 0.25, 0.9953], ["Li", "2e", 0.4435, 0.25, 0.6071], ["Li", "2e", 0.6565, 0.25, 0.204], ["Li", "2e", 0.8629, 0.25, 0.8191], ["Mg", "2e", 0.3469, 0.25, 0.2986], ["Mg", "2e", 0.5537, 0.25, 0.9072], ["Mg", "2e", 0.7399, 0.25, 0.5099], ["Tl", "2e", 0.9475, 0.25, 0.1149]], "relaxed_in": "r²SCAN", "before_relaxation": {"source": "a calculated one from the Alexandria database", "space_group": "P2_1/m", "cell": {"a": 8.351, "b": 4.861, "c": 10.262, "beta": 107.93}, "sites": [["Li", "2e", 0.0449, 0.25, 0.4059], ["Li", "2e", 0.1447, 0.25, 0.7037], ["Li", "2e", 0.2331, 0.25, 0.9987], ["Li", "2e", 0.445, 0.25, 0.6085], ["Li", "2e", 0.6529, 0.25, 0.2049], ["Li", "2e", 0.8591, 0.25, 0.8183], ["Mg", "2e", 0.3465, 0.25, 0.3021], ["Mg", "2e", 0.5504, 0.25, 0.9082], ["Mg", "2e", 0.7426, 0.25, 0.5099], ["Tl", "2e", 0.9463, 0.25, 0.115]]}}, "notes_on_the_results": {"notes": ["The relaxed crystal is itself among the listed phases, one from Alexandria.", "No moments survive from a start with parallel spins."]}, "run_times": {"relaxation_and_ground_state": ["The learned potential PET-MAD, first guess at the structure, which DFT may not use (20 atoms): 17 s on 4 vCPUs (AMD EPYC).", "r²SCAN single point (20 atoms, 24 k-points, spin-polarised): 17 s on 4 vCPUs (AMD EPYC).", "r²SCAN single point, 3 runs (20 atoms): from 7 s (96 k-points, spin-polarised, light settings) to 10 s (96 k-points, light settings) on 16 vCPUs, summing to 25 s.", "r²SCAN relaxation, 2 runs (20 atoms, 5 steps): 15 s (96 k-points) and 22 s (240 k-points) on 16 vCPUs (Intel Xeon).", "r²SCAN single point with band energies (20 atoms, 120 k-points, bands at 191 k-points): 9 s on 16 vCPUs (AMD EPYC).", "r²SCAN single point with density of states (20 atoms, 50 k-points, 400-point k-mesh for the density of states): 7 s on 16 vCPUs (AMD EPYC).", "r²SCAN+SOC single point with density of states (20 atoms, 50 k-points, 400-point k-mesh for the density of states): 28 s on 16 vCPUs (AMD EPYC).", "Together these used 31 vCPU-minutes."]}}